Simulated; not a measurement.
{"formula": "Cu3N", "space_group": "Pm-3m", "property": "point defect", "of": {"defect": "O on N's site"}, "method": {"name": "DD-RSH-CAM supercell at one k-point, with the atoms held where r²SCAN left them after a search in PBEsol, and corrected for its size", "program": "VASP 6.6.1, with our DFT code for the band gap and the permittivities, and pydefect 0.10.1 for the correction", "known_error": "Seventeen donors' levels were 0.19 eV from measured ones on average, but the six deeper than 0.1 eV were 0.4 off and the worst 1.7."}, "notes": ["Charges from +1 to −1 were calculated, in a supercell of 64 atoms whose images lie 10.7 Å apart. There, at one mean-value k-point, away from Γ, VASP relaxed eight defect structures with PBEsol, and then, with r²SCAN, the best at each charge that the defect held. A relaxation stops, often at its first step in the second functional, once it is predicted to gain under 4 meV more in the first or 8 meV in the second, and that gain is counted. One that runs out of steps may have up to 50 meV left. The size correction (after Kumagai and Oba) uses a static permittivity of 12.9.", "Only the nearest neighbours are listed, so longer bonds may be left out.", "A shallow level's depth isn't the hybrid's own, since the model takes its mass and permittivity from the study in r²SCAN."], "caution": "The crystal's structure or ground state is in some doubt; see the notes after the results.", "structure": {"cell": {"a": 3.788}, "sites": [["Cu", "3c", 0, 0.5, 0.5], ["N", "1b", 0.5, 0.5, 0.5]], "relaxed_in": "r²SCAN", "starting_structure": "a measured one from the Crystallography Open Database"}, "values": {"host_band_gap_eV": 1.28, "stable_charges": [1, 0], "transition_levels": [{"charges": "+1/0", "above_valence_band_eV": 1.26, "below_conduction_band_eV": 0.02, "kind": "shallow donor"}]}, "ground_state": {"method": "r²SCAN", "program": "our DFT code", "energy_above_hull_meV_per_atom": 242, "magnetic_order": "none"}, "notes_on_the_results": {"notes": ["VASP then ran DD-RSH-CAM on two of the defect's structures and on the perfect cell, with the atoms held. Those are the states that were stable in r²SCAN or might become so, and the hybrid hasn't tested any other charge. The valence-band top is the perfect cell's highest level, moved by r²SCAN's step from its k-point to the true top, and the gap of 1.3 eV is DD-RSH-CAM's by our DFT code. DD-RSH-CAM's share of exact exchange falls from 100% at short range to 8% at long range, which is the inverse of the crystal's electronic permittivity, and is half way between at 0.4 Å. In our tests DD-RSH-CAM gives Cu₂O its measured gap, but makes those of CuCl, CuBr and CuI 0.5 to 0.8 eV too wide.", "As the Fermi level rises through the gap, the defect's charge goes from +1 to 0. (+1/0) is shallow: no deeper state of its electron was found, and a hydrogen-like model with a calculated band mass of 0.22 free-electron masses binds it by roughly 0.018 eV. No negative state was found to be stable in the gap.", "Counting from the valence-band top, the study from r²SCAN's energies, in HSE06's gap of 0.9 eV, has (+1/0) shallow, about 0.018 eV from the conduction-band bottom by a hydrogen-like model.", "At a charge of +1, it has 6 Cu at 1.93 Å, where N had 6 Cu at 1.89 Å.", "The remaining notes are on the crystal's structure and ground state.", "Learned potentials relaxed some other structures of this formula and put them higher, and DFT didn't calculate them, so one may still be lower.", "In r²SCAN, a gap as narrow as this crystal's is often half the real one, or less."]}, "run_times": {"this_property": ["Our DFT code, r²SCAN DFPT permittivity and Born charges with their ground state (4 atoms, 500 k-points, 5,324-point k-mesh for the density and further k-points of its own for the field's response): 42 s on 4 vCPUs (AMD EPYC).", "Our DFT code, RPA@r²SCAN dielectric matrix at one q-point with its ground state (4 atoms, 2×2×2 k-mesh, 488 empty bands, 150 eV screening cutoff): 3 s on 4 vCPUs (AMD EPYC).", "Our DFT code, DD-RSH-CAM single point (4 atoms, 256 k-points): 7 s on 16 vCPUs (Intel Xeon).", "Our DFT code, DD-RSH-CAM's screened stand-in single point with band energies (4 atoms, 256 k-points, bands at 1 k-point): 10 s on 16 vCPUs (AMD EPYC).", "Our DFT code, r²SCAN single point (4 atoms, 256 k-points): 4 s on 4 vCPUs (AMD EPYC).", "Our DFT code, HSE06 single point with band energies (4 atoms, 256 k-points, bands at 1 k-point): 12 s on 16 vCPUs (AMD EPYC).", "Our DFT code, HSE06 single point (4 atoms, 256 k-points): 6 s on 16 vCPUs (AMD EPYC).", "Our DFT code, r²SCAN single point with band energies (4 atoms, 500 k-points, bands at 4 k-points): 5 s on 4 vCPUs (AMD EPYC).", "Our DFT code, r²SCAN DFPT Γ-point phonons, permittivity and Born charges with their ground state (4 atoms, 500 k-points, 5,324-point k-mesh for the density and further k-points of its own for the field's response): 89 s on 4 vCPUs (Intel Xeon).", "pydefect, finite-size charge corrections, 9 runs: 2 to 3 s each on 4 vCPUs (AMD EPYC), summing to 26 s.", "Its runs, timed or not, include those on the perfect crystal, and the semilocal search for the defect's structures."]}}